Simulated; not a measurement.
{"formula": "K3YF6", "space_group": "P2_1/c", "property": "the electronic and static permittivities, Born charges and optical vibrations at Γ", "method": {"name": "the dielectric response, starting from the crystal as relaxed in HSE06+D3", "program": "our DFT code", "run_in": "HSE06+D3", "as_run": ["Our DFT code calculated the response to a field and the vibrations at Γ by perturbation theory in HSE06+D3, for the relaxed crystal. The force constants come from a coarser k-mesh than usual, and are corrected by the change that r²SCAN shows between the two."], "by_quantity": ["birefringence: HSE06+D3, of the electrons alone, at long wavelengths; in size", "refractive index: HSE06+D3, of the electrons alone, at long wavelengths"], "in_general": "Perturbation theory gives the electronic permittivity and, except in most magnets, the Born charges. Where it can't take the ground state's functional, another stands in. Harmonic vibrations give the ions' part. Against measurements, r²SCAN's electronic permittivity was typically 5% off (HSE06's 2%), at worst 31% high or 66% low, and the top frequency 3%. Across 120 crystals, r²SCAN's static permittivity was typically 4% off below 20, and 21% above. Our DFT code gives the electrons' response and force constants. A repeat uses VASP. Our own scripts take slopes where runs give only forces or Berry phases, impose symmetry and sum rules, find the modes, and apply Gonze and Lee's formulas."}, "notes": ["Our DFT code calculated the response to a field and the vibrations at Γ by perturbation theory in HSE06+D3, for the relaxed crystal. The force constants come from a coarser k-mesh than usual, and are corrected by the change that r²SCAN shows between the two."], "values": {"electronic_permittivity": 1.91, "static_permittivity": 8.6, "refractive_index": 1.381, "birefringence": 0.007, "lowest_optical_vibration_at_Γ_in_cm⁻¹": 38, "highest_vibration_at_Γ_without_the_longitudinal_shift_in_cm⁻¹": 473, "highest_vibration_at_Γ_with_the_longitudinal_shift_in_cm⁻¹": 477}, "structure": {"cell": {"a": 6.252, "b": 6.521, "c": 10.767, "beta": 124.27}, "sites": [["K", "2a", 0, 0, 0], ["K", "4e", 0.2251, 0.056, 0.7449], ["Y", "2d", 0.5, 0, 0.5], ["F", "4e", 0.168, 0.1789, 0.4466], ["F", "4e", 0.2547, 0.73, 0.4247], ["F", "4e", 0.3977, 0.0614, 0.2752]], "relaxed_in": "HSE06+D3", "starting_structure": "a calculated one from the Materials Project"}, "notes_on_the_results": {"notes": ["Electronic permittivity ε∞, with the ions held: 1.91 along b, and from 1.90 to 1.92 in the plane of a and c, with a mean of 1.91. Well below the gap and above the vibrations, the mean gives a refractive index of 1.381, and the birefringence is 0.007.", "Born charges in e, as means over directions: K1 +1.19, K2 +1.15, Y +3.36, F1 −1.14 (principal values −1.61, −0.93 and −0.89), F2 −1.14 (principal values −1.65, −0.91 and −0.87), F3 −1.14 (principal values −1.59, −0.98 and −0.84).", "Static permittivity, with the ions free and the cell held: 6.73 along b, and from 6.12 to 13.0 in the plane of a and c, with a mean of 8.62. Of the 6.71 that the ions add to the mean, 2.41 comes from the vibration at 48 cm⁻¹ (kinetic energy 56% F, 24% Y and 20% K). The lowest vibration that adds 0.1 or more is at 38 cm⁻¹ (51% F, 27% Y and 21% K), and adds 0.33. The polar vibrations' mean frequency, weighted by what each adds and taken over inverse squares, is 67 cm⁻¹.", "Optical vibrations at Γ, without the longitudinal shift, run from 38 to 473 cm⁻¹, and number 57. The lowest one's kinetic energy is 51% F, 27% Y and 21% K, and the highest one's 100% F. With the field that a long polar wave brings, the highest frequency in any direction is 477 cm⁻¹, and that vibration's kinetic energy is 71% F and 26% Y."]}, "run_times": {"this_calculation": ["Our DFT code, HSE06+D3 DFPT Γ-point phonons with their ground state (20 atoms, 12 k-points): 14 min on 16 vCPUs (Intel Xeon).", "Our DFT code, r²SCAN DFPT Γ-point phonons with their ground state, 2 runs (20 atoms): 26 s (12 k-points) and 26 s (24 k-points) on 16 vCPUs.", "Our DFT code, HSE06 single point (20 atoms, 8 k-points): 14 s on 16 vCPUs (Intel Xeon).", "Our DFT code, HSE06 DFPT permittivity and Born charges with their ground state (20 atoms, 8 k-points): 3.7 min on 16 vCPUs (AMD EPYC).", "Together these used 4.9 vCPU-hours."]}}